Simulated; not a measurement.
{"formula": "PbMnCl6", "space_group": "C2/c", "property": "Bader charges", "method": {"name": "r²SCAN+U+rVV10 (U = 1.7 eV on Mn), with Bader's analysis of the density", "program": "our DFT code", "known_error": "In our tests on over 100 crystals, our DFT code's and VASP's mean charges of an element differed by 0.01 e in the median, and by about 0.3 e at most, in perchlorates, where our DFT code's match a calculation with all the electrons."}, "notes": ["A Bader charge is not an oxidation state: in a salt it's usually smaller, and in an alloy it also counts how the atoms share the space.", "Our own script averages the atoms' charges, and gives any maximum of the density on a bond between two like atoms of a non-metal or metalloid to those atoms.", "The values leave out spin–orbit coupling.", "The remaining notes are on the crystal's structure and ground state.", "In our tests on five chlorides and bromides, the gap in r²SCAN with a U was up to 1.5 eV too narrow.", "r²SCAN+U+rVV10 can choose the wrong magnetic order, or give one to a crystal that really has none."], "values": {"mean_charges_e": {"Pb": 1.39, "Mn": 1.65, "Cl": -0.51}, "mean_basin_volumes_Å3": {"Pb": 22.5, "Mn": 8.3, "Cl": 27.4}}, "structure": {"cell": {"a": 9.277, "b": 8.373, "c": 10.065, "beta": 92.57}, "sites": [["Pb", "4e", 0, 0.5499, 0.25], ["Mn", "4c", 0.25, 0.25, 0], ["Cl", "8f", 0.0201, 0.1837, 0.9296], ["Cl", "8f", 0.188, 0.5141, 0.0031], ["Cl", "8f", 0.1933, 0.2196, 0.2175]], "relaxed_in": "r²SCAN+U+rVV10 (U = 1.7 eV on Mn)", "starting_structure": "a guess, made by putting other elements into another crystal's structure, and relaxing or resizing it with learned potentials"}, "ground_state": {"method": "r²SCAN+U+rVV10", "program": "our DFT code", "energy_above_hull_meV_per_atom": 15, "magnetic_order": "ferromagnetic"}, "run_times": {"this_property": ["Our DFT code, r²SCAN+U+rVV10 single point with Bader charges (16 atoms, 100 k-points, spin-polarised): 77 s on 16 vCPUs (Intel Xeon)."]}}